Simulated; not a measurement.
{"formula": "Y3Se4", "space_group": "I4/mmm", "property": "electric field gradients and quadrupole couplings", "method": {"name": "r²SCAN+rVV10", "program": "dft", "known_error": "In our tests on 74 crystals, 83 quadrupole couplings of various elements lay typically 10% from the measured ones, and within 25% four times in five, though small ones can be far off."}, "notes": ["The gradients are for atoms at rest. Vzz is the tensor's principal value of largest size. A site's number counts its element's sites in the structure's order."], "caution": "Some of these results are doubtful; see the notes after them.", "structure": {"cell": {"a": 5.714, "c": 11.314}, "sites": [["Y", "2a", 0, 0, 0], ["Y", "4d", 0, 0.5, 0.25], ["Se", "4c", 0, 0.5, 0], ["Se", "4e", 0, 0, 0.2528]], "relaxed_in": "r²SCAN+rVV10", "starting_structure": "a calculated one from the Alexandria database"}, "values": {"sites": {"Y1": {"Vzz_1e21_V_per_m2": -1.73, "asymmetry": 0.0}, "Y2": {"Vzz_1e21_V_per_m2": -2.39, "asymmetry": 0.0}, "Se1": {"Vzz_1e21_V_per_m2": -8.31, "asymmetry": 0.06, "Vzz_axis": "at right angles to c"}, "Se2": {"Vzz_1e21_V_per_m2": -3.97, "asymmetry": 0.0, "Vzz_axis": "along c (towards a neighbouring Y)"}}}, "ground_state": {"method": "r²SCAN+rVV10", "program": "dft", "energy_above_hull_meV_per_atom": 36, "magnetic_order": "none"}, "notes_on_the_results": {"notes": ["By Löwdin's projections, Se1's p orbital along the axis of Vzz holds 1.66 electrons, and the two across it 1.55 each on average; Se2's p orbital along the axis of Vzz holds 1.59 electrons, and the two across it 1.55 each on average. These counts move charge from anions to cations, so they compare only between sites with like neighbours, and to about 0.03 electron. In our tests an imbalance of under 0.2 electron followed the gradient poorly.", "At Y1 and Y2, a coarser mesh of k-points may change the gradient by up to a quarter, or by 0.04 × 10²¹ V/m² where it is small.", "The remaining notes are on the crystal's structure and ground state.", "The crystal lies 36 meV per atom above another structure of this formula, one built by analogy with a form of Y₃Se₂S₂, in space group C2/m."]}, "run_times": {"this_property": ["r²SCAN+rVV10 single point with electric field gradients, 2 runs (7 atoms): 9 s (1,024 k-points) and 13 s (2,000 k-points) on 16 vCPUs (Intel Xeon).", "r²SCAN+rVV10 single point (7 atoms, 432 k-points): 19 s on 4 vCPUs (Intel Xeon).", "Together these used 7.1 vCPU-minutes."]}}